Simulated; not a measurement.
{"formula": "Li2TaNbO6", "space_group": "P4mm", "property": "second-order optical susceptibility", "method": {"name": "r²SCAN perturbation theory to third order, for the electrons at low frequency with the ions held", "program": "The DFT code, with our own scripts for the figures over directions", "known_error": "In our tests on 17 crystals with gaps over 1.5 eV in r²SCAN, a main entry was typically 15% from the one measured with infrared light and at worst 3 times it, in NaNO₂, and small entries were far rougher."}, "notes": ["The response has local fields but no excitons, and keeps r²SCAN's own gap, which is about 2.6 eV on its k-mesh, though a mesh can miss the band edges.", "d is half of χ⁽²⁾, in Voigt's notation with x, y and z along a, b and c. Symmetry, and Kleinman's at low frequency, gives the entries that aren't listed, and all change sign in the inverted crystal.", "A powder's d is Kurtz and Perry's root mean square over orientations, which ignores phase matching. The largest d is a size, without its sign.", "The values leave out spin–orbit coupling.", "The remaining notes are on the crystal's structure and ground state.", "The gap in r²SCAN is typically 20 to 30% too narrow, by our tests."], "structure": {"cell": {"a": 5.526, "c": 4.07}, "sites": [["Li", "2c", 0.5, 0, 0], ["Ta", "1a", 0, 0, 0.2643], ["Nb", "1b", 0.5, 0.5, 0.2705], ["O", "1a", 0, 0, 0.7101], ["O", "1b", 0.5, 0.5, 0.7084], ["O", "4d", 0.25, 0.25, 0.1854]], "relaxed_in": "r²SCAN", "starting_structure": "a calculated one from the Alexandria database"}, "values": {"powder_d_pm_per_V": 9.51, "largest_d_with_pump_and_harmonic_polarised_alike_pm_per_V": 11.4, "light_polarised_for_that_d": "at θ = 44° from z, at any φ", "d_pm_per_V": {"d33": -8.24, "d31": -8.02}, "refractive_indices_for_light_polarised": {"across c": 2.077, "along c": 1.978}, "miller_ratio_pm_per_V": 0.296}, "ground_state": {"method": "r²SCAN", "program": "dft", "energy_above_hull_meV_per_atom": 91, "magnetic_order": "none"}, "notes_on_the_results": {"notes": ["Miller's ratio is the powder's d over the cube of the mean linear susceptibility. The run bounds its own numerical error at 0.01 pm/V in an entry of d."]}, "run_times": {"this_property": ["r²SCAN DFPT Raman tensors and χ⁽²⁾ with their ground state (10 atoms, 96 k-points, 175-point k-mesh for the density and further k-points of its own for the field's response): 48 s on 16 vCPUs (AMD EPYC)."]}}